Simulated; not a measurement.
{"formula": "DyPd2Si2", "space_group": "I4/mmm", "property": "relaxed structure and formation energy", "method": {"name": "r²SCAN", "program": "our DFT code", "known_error": "On compounds of trivalent lanthanides with 4f in the core in our tests, it missed measured volumes by 1.5% and five formation enthalpies by 0.1 eV per atom on average. Its competing phases and elements may have used one too. Put on one zero, their energies agreed within 0.13 meV per atom in nine of ten, but about one magnetic run in fifty ended in another state."}, "notes": ["A learned potential took the relaxation's first steps, and DFT finished it. No distortion of lower symmetry was looked for, except any that an order of spins or orbitals brings, so the crystal may be unstable against one.", "The hull is built from a list of measured and predicted phases of these elements, in the same method. Most of those were relaxed by a learned potential and then loosely by DFT, which in a few left the potential's cell as it was.", "The states at the Fermi level are averaged over about 0.1 eV.", "Dy is calculated as trivalent, with its 4f electrons held in the core, so their moment and levels are left out. Its PAW file is pslibrary's, regenerated with an added f projector that was set by agreement with VASP.", "Holding 4f in the core leaves false steps in formation energy from one lanthanide to the next. The energy above the hull mostly cancels these steps. A frozen 4f shell overstates the lanthanides' contraction. In our r²SCAN tests against measured cells, insulators' volumes were typically 2% too large with Pr or Nd and 1 to 2% too small with Dy to Tm, against 0.5% too large with Y, La or Lu."], "caution": "Some of these results are doubtful; see the notes after them.", "values": {"formation_energy_eV_per_atom": -0.983, "energy_above_hull_meV_per_atom": 0, "band_gap_eV": 0.0, "states_at_fermi_level_per_eV_per_atom": 0.42, "unenhanced_sommerfeld_coefficient_mJ_per_K2_per_mol_of_atoms": 0.98, "density_g_per_cm3": 8.49, "volume_Å3_per_atom": 16.88, "magnetic_order_without_4f_moments": "none", "dimensions_of_bonding": 3, "is_polar": false, "nearest_neighbours_Å": {"Si–Si": 2.32, "Pd–Si": 2.45, "Dy–Si": 3.14}, "neighbours": {"Dy": "8 Si at 3.14 Å and 8 Pd at 3.22 Å", "Pd": "4 Si at 2.45 Å, 4 Pd at 2.92 Å and 4 Dy at 3.22 Å", "Si": "1 Si at 2.32 Å, 4 Pd at 2.45 Å and 4 Dy at 3.14 Å"}, "lowest_mixture_of_other_formulas": [{"formula": "DyPd3Si2", "space_group": "C2/m", "share_of_atoms": 0.6, "formation_energy_eV_per_atom": -0.922, "structure_is_from": "Alexandria"}, {"formula": "DyPdSi2", "space_group": "Pnma", "share_of_atoms": 0.4, "formation_energy_eV_per_atom": -0.903, "structure_is_by_analogy": true}], "energy_above_that_mixture_meV_per_atom": -68}, "structure": {"cell": {"a": 4.129, "c": 9.902}, "sites": [["Dy", "2a", 0, 0, 0], ["Pd", "4d", 0, 0.5, 0.25], ["Si", "4e", 0, 0, 0.3831]], "relaxed_in": "r²SCAN", "before_relaxation": {"source": "a calculated one from the Materials Project", "space_group": "I4/mmm", "cell": {"a": 4.129, "c": 9.926}, "sites": [["Dy", "2a", 0, 0, 0], ["Pd", "4d", 0, 0.5, 0.25], ["Si", "4e", 0, 0, 0.3836]]}}, "notes_on_the_results": {"notes": ["The formation energy is relative to hcp Dy (taken without spin, though weak 5d moments would lower it by about 20 meV per atom), fcc Pd (ferromagnetic in r²SCAN, unlike the real metal; the moments lower it by about 10 meV per atom) and diamond Si.", "Learned potentials relaxed some other structures of this formula and put them higher, and DFT didn't calculate them, so one may still be lower. The nearest is in space group P4/nmm, and is estimated to lie about 55 meV per atom higher.", "The relaxed crystal is itself among the listed phases, one from the Materials Project, and the Materials Project or the COD lists a sample in its space group.", "No lower state came from starting with parallel spins."]}, "run_times": {"relaxation_and_ground_state": ["The learned potential PET-OMat, first guess at the structure, which DFT may not use (5 atoms): 8 s on 4 vCPUs (AMD EPYC).", "Our DFT code, r²SCAN single point, 5 runs (5 atoms): from 5 s (400 k-points, light settings) to 11 s (128 k-points, spin-polarised) on 4 vCPUs (AMD EPYC), summing to 37 s.", "Our DFT code, r²SCAN relaxation (5 atoms, 512 k-points, 5 steps): 13 s on 4 vCPUs (AMD EPYC).", "Our DFT code, r²SCAN single point with band energies (5 atoms, 512 k-points, bands at 284 k-points): 16 s on 4 vCPUs (AMD EPYC).", "Together these used 4.9 vCPU-minutes."]}}